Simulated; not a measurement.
{"series": "Os in conducting carbides, on a non-metal's site", "what_changes": "the host", "about": "These values are gathered from the members' own records, and the series may have further members that aren't given here. A pair of members is compared in the methods that have both. The methods disagree on it if two put it in opposite orders, each by more than any stated margin, and it's otherwise too close to tell if one is within that margin. Signs are counted likewise. A percentage is null where the mean size is within the margin. Agreement between methods doesn't show that they're right.", "quantities": [{"quantity": "the solution energy from the guest's element, with the replaced atom going to its own pure element, in eV", "methods_and_checks": [{"for": ["TiC (C site)", "Ti₃SiC₂ (C site)", "Ti₃SiC₂ (Si site)", "V₂AlC (C site)", "ZrC (C site)", "NbC (C site)", "Mo₂C (C site)", "hexagonal MoC (C site)", "HfC (C site)", "TaC (C site)", "Ta₂AlC (C site)", "Ta₂C (C site)", "WC (C site)", "W₂C (C site)"], "about": "Calculated in the DFT code at 0 K, at r²SCAN's structures, which began from a learned potential's search. The other methods are single points. These solution energies haven't been checked against measurements."}, {"for": ["VC (C site)"], "about": "The other methods are single points. These solution energies haven't been checked against measurements."}], "members": [{"member": "TiC (C site)", "r²SCAN": 7.12, "PBEsol": 7.01, "RPBE": 6.62, "optB86b-vdW": 6.99}, {"member": "Ti₃SiC₂ (C site)", "r²SCAN": 6.53, "PBEsol": 6.64, "RPBE": 6.14, "optB86b-vdW": 6.49}, {"member": "Ti₃SiC₂ (Si site)", "r²SCAN": 1.03, "PBEsol": 1.77, "RPBE": 1.23, "optB86b-vdW": 1.51}, {"member": "VC (C site)"}, {"member": "V₂AlC (C site)", "r²SCAN": 6.36, "PBEsol": 6.42, "RPBE": 5.9, "optB86b-vdW": 6.19}, {"member": "ZrC (C site)", "r²SCAN": 7.31, "PBEsol": 7.35, "RPBE": 7.02, "optB86b-vdW": 7.22}, {"member": "NbC (C site)", "note": "Its own record lists a doubt.", "r²SCAN": 6.1, "PBEsol": 6.23, "RPBE": 5.97, "optB86b-vdW": 6.08}, {"member": "Mo₂C (C site)", "r²SCAN": 5.58, "PBEsol": 5.96, "RPBE": 5.52, "optB86b-vdW": 5.65}, {"member": "hexagonal MoC (C site)", "r²SCAN": 7.42, "PBEsol": 7.6, "RPBE": 7.17, "optB86b-vdW": 7.41}, {"member": "HfC (C site)", "r²SCAN": 7.97, "PBEsol": 7.97, "RPBE": 7.56, "optB86b-vdW": 7.8}, {"member": "TaC (C site)", "r²SCAN": 6.83, "PBEsol": 6.87, "RPBE": 6.62, "optB86b-vdW": 6.69}, {"member": "Ta₂AlC (C site)", "note": "Its own record lists a doubt.", "r²SCAN": 6.02, "PBEsol": 6.03, "RPBE": 5.74, "optB86b-vdW": 5.88}, {"member": "Ta₂C (C site)", "r²SCAN": 7.82, "PBEsol": 7.65, "RPBE": 7.33, "optB86b-vdW": 7.51}, {"member": "WC (C site)", "r²SCAN": 8.62, "PBEsol": 8.75, "RPBE": 8.32, "optB86b-vdW": 8.57}, {"member": "W₂C (C site)", "r²SCAN": 5.03, "PBEsol": 5.39, "RPBE": 4.99, "optB86b-vdW": 5.08}]}, {"quantity": "the migration barrier of the guest and a vacancy as a pair, along the easiest direction, in eV", "methods_and_checks": [{"for": ["TiC (C site)", "Ti₃SiC₂ (Si site)", "ZrC (C site)", "NbC (C site)", "hexagonal MoC (C site)", "HfC (C site)", "TaC (C site)", "WC (C site)"], "about": "Calculated in the DFT code at 0 K, at r²SCAN's structures, which began from a learned potential's search. The other methods are single points. In compounds, activation energies were on average 51% off the measured ones, and 9 of 10 were too high. That misses our mark for the values."}, {"for": ["VC (C site)"], "about": "The other methods are single points. In compounds, activation energies were on average 51% off the measured ones, and 9 of 10 were too high. That misses our mark for the values."}], "members": [{"member": "TiC (C site)", "note": "A host atom's hop limits the path, and atoms can take wrong sites well under its top. Cycles with two host atoms on wrong sites weren't tried, so the barrier is an upper bound. Its own record lists a doubt.", "r²SCAN": 2.02, "PBEsol": 1.75, "RPBE": 1.68, "optB86b-vdW": 1.9}, {"member": "Ti₃SiC₂ (Si site)", "r²SCAN": 0.86, "PBEsol": 0.84, "RPBE": 0.77, "optB86b-vdW": 0.8}, {"member": "VC (C site)"}, {"member": "ZrC (C site)", "r²SCAN": 2.29, "PBEsol": 1.96, "RPBE": 1.96, "optB86b-vdW": 2.25}, {"member": "NbC (C site)", "note": "Its own record lists a doubt.", "r²SCAN": 2.34, "PBEsol": 2.3, "RPBE": 2.09, "optB86b-vdW": 2.33}, {"member": "hexagonal MoC (C site)", "note": "Its own record lists a doubt.", "r²SCAN": 3.27, "PBEsol": 3.11, "RPBE": 2.93, "optB86b-vdW": 3.15}, {"member": "HfC (C site)", "r²SCAN": 2.87, "PBEsol": 2.58, "RPBE": 2.49, "optB86b-vdW": 2.73}, {"member": "TaC (C site)", "r²SCAN": 2.69, "PBEsol": 2.63, "RPBE": 2.43, "optB86b-vdW": 2.65}, {"member": "WC (C site)", "note": "A host atom's hop limits the path, and atoms can take wrong sites well under its top. Cycles with two host atoms on wrong sites weren't tried, so the barrier is an upper bound. Its own record lists a doubt.", "r²SCAN": 4.06, "PBEsol": 3.78, "RPBE": 3.68, "optB86b-vdW": 3.81}]}, {"quantity": "the activation energy at a fixed concentration of vacancies, in eV", "methods_and_checks": [{"for": ["TiC (C site)", "Ti₃SiC₂ (Si site)", "ZrC (C site)", "NbC (C site)", "hexagonal MoC (C site)", "HfC (C site)", "TaC (C site)", "WC (C site)"], "about": "Calculated in the DFT code at 0 K, at r²SCAN's structures, which began from a learned potential's search. The other methods are single points. In compounds, activation energies were on average 51% off the measured ones, and 9 of 10 were too high. That misses our mark for the values."}, {"for": ["VC (C site)"], "about": "The other methods are single points. In compounds, activation energies were on average 51% off the measured ones, and 9 of 10 were too high. That misses our mark for the values."}], "members": [{"member": "TiC (C site)", "note": "A host atom's hop limits the path, and atoms can take wrong sites well under its top. Cycles with two host atoms on wrong sites weren't tried, so the barrier is an upper bound. Its own record lists a doubt.", "r²SCAN": 1.21, "PBEsol": 0.99, "RPBE": 0.98, "optB86b-vdW": 1.13}, {"member": "Ti₃SiC₂ (Si site)", "r²SCAN": 0.81, "PBEsol": 0.73, "RPBE": 0.72, "optB86b-vdW": 0.7}, {"member": "VC (C site)"}, {"member": "ZrC (C site)", "r²SCAN": 1.66, "PBEsol": 1.28, "RPBE": 1.32, "optB86b-vdW": 1.62}, {"member": "NbC (C site)", "note": "Its own record lists a doubt.", "r²SCAN": 2.34, "PBEsol": 2.27, "RPBE": 2.06, "optB86b-vdW": 2.31}, {"member": "hexagonal MoC (C site)", "note": "Its own record lists a doubt.", "r²SCAN": 1.95, "PBEsol": 1.76, "RPBE": 1.65, "optB86b-vdW": 1.77}, {"member": "HfC (C site)", "r²SCAN": 2.28, "PBEsol": 1.95, "RPBE": 1.91, "optB86b-vdW": 2.14}, {"member": "TaC (C site)", "r²SCAN": 2.59, "PBEsol": 2.51, "RPBE": 2.3, "optB86b-vdW": 2.53}, {"member": "WC (C site)", "note": "A host atom's hop limits the path, and atoms can take wrong sites well under its top. Cycles with two host atoms on wrong sites weren't tried, so the barrier is an upper bound. Its own record lists a doubt.", "r²SCAN": 2.6, "PBEsol": 2.26, "RPBE": 2.24, "optB86b-vdW": 2.25}]}, {"quantity": "the binding energy of the lowest pair of the guest and a vacancy, positive where they attract, in eV", "methods_and_checks": [{"for": ["TiC (C site)", "Ti₃SiC₂ (Si site)", "ZrC (C site)", "NbC (C site)", "hexagonal MoC (C site)", "HfC (C site)", "TaC (C site)", "WC (C site)"], "about": "Calculated in the DFT code at 0 K, at r²SCAN's structures, which began from a learned potential's search. The other methods are single points. In compounds, activation energies were on average 51% off the measured ones, and 9 of 10 were too high. That misses our mark for the values."}, {"for": ["VC (C site)"], "about": "The other methods are single points. In compounds, activation energies were on average 51% off the measured ones, and 9 of 10 were too high. That misses our mark for the values."}], "members": [{"member": "TiC (C site)", "note": "A host atom's hop limits the path, and atoms can take wrong sites well under its top. Cycles with two host atoms on wrong sites weren't tried, so the barrier is an upper bound. Its own record lists a doubt.", "r²SCAN": 0.82, "PBEsol": 0.76, "RPBE": 0.7, "optB86b-vdW": 0.77}, {"member": "Ti₃SiC₂ (Si site)", "r²SCAN": 0.04, "PBEsol": 0.1, "RPBE": 0.05, "optB86b-vdW": 0.1}, {"member": "VC (C site)"}, {"member": "ZrC (C site)", "r²SCAN": 0.63, "PBEsol": 0.67, "RPBE": 0.63, "optB86b-vdW": 0.62}, {"member": "NbC (C site)", "note": "Its own record lists a doubt.", "r²SCAN": -0.01, "PBEsol": 0.03, "RPBE": 0.03, "optB86b-vdW": 0.02}, {"member": "hexagonal MoC (C site)", "note": "Its own record lists a doubt.", "r²SCAN": 1.32, "PBEsol": 1.35, "RPBE": 1.28, "optB86b-vdW": 1.38}, {"member": "HfC (C site)", "r²SCAN": 0.6, "PBEsol": 0.63, "RPBE": 0.58, "optB86b-vdW": 0.59}, {"member": "TaC (C site)", "r²SCAN": 0.1, "PBEsol": 0.12, "RPBE": 0.14, "optB86b-vdW": 0.12}, {"member": "WC (C site)", "note": "A host atom's hop limits the path, and atoms can take wrong sites well under its top. Cycles with two host atoms on wrong sites weren't tried, so the barrier is an upper bound. Its own record lists a doubt.", "r²SCAN": 1.46, "PBEsol": 1.51, "RPBE": 1.43, "optB86b-vdW": 1.55}]}]}